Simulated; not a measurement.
{"material": "amorphous Sb₇Se₇₂Te₂₁", "family": "selector and phase-change alloys", "design": {"base": "Se", "second": "Te", "second_percent": 21, "third": "Sb", "third_percent": 7, "fourth": null, "fourth_percent": 0}, "nominal_atomic_percent": {"Sb": 7.0, "Se": 72.0, "Te": 21.0}, "method": "A learned potential (a NEP) made 4 melts of about 100 atoms at 1400 K. The DFT code then cooled them on r²SCAN+rVV10's own forces, from 1200 to 300 K at 14 K/ps under 0.3 GPa, at Γ, with large-core PAW datasets, a cutoff of 300 eV, a smearing of 0.15 eV, steps of 10 fs and a loose convergence of the electrons. It then relaxed the atoms and the volume at 0 K, with its usual datasets. The load was chosen to bring six trial glasses near their measured densities when a learned potential cooled them. So fast a quench leaves more disorder than a real glass has, and the composition may really crystallise or unmix. The DFT code calculated the cells in r²SCAN+rVV10 at Γ, without spin. A cell counts as relaxed if no force is over 0.15 eV/Å. A learned potential proposes how the ions follow a strain or a field, and directions in which it slides are pinned. That can leave one cell's modulus a fifth too high. The moduli are Voigt's averages, an upper bound. Neighbours are counted within 0.4 Å of the sum of their covalent radii but not across four-membered rings, and their means are over the atoms. The mean bond length averages each kind of bond's median. The formation energy is from the elements' crystals, in the same build and at the same cutoff but on their own k-meshes, with no correction. The electrons' responses are plain r²SCAN's. ε∞ and the Born charges are by perturbation theory, on a shifted 2×2×2 mesh. The spectrum is the DFT code's, of independent electrons on a 2×2×2 mesh, with the empty bands raised by HSE06's shift. Tauc's line is fitted where α is 100,000 to 400,000 per cm. The index is at 1550 nm, from that spectrum alone. The index leaves out the defects' absorption, below the Tauc gap or under 0.25 eV in r²SCAN. From that cut up to the foot of the range of Tauc's fit, or to 0.2 eV above the cut if that is higher, ε₂ is capped by a curve of Tauc's form, (1 − cut/E)², which is scaled to meet the spectrum there, so that ε₂ falls to zero with no step. That shape is a choice. The index's standard error holds the cut and the cap still. A nearly gapless cell's index can be a fifth from the others'. In plain r²SCAN the mean gap of the cells is 0.73 eV at Γ, but 0.63 eV on the spectrum's mesh, so a gap at Γ can overstate a cell's band gap.", "check_against_measurements": "None of these values has been checked against measurements.", "density_g_per_cm3": {"mean": 4.741, "standard_error": 0.05, "cells": 4}, "youngs_modulus_gpa": null, "refractive_index": {"mean": 3.08, "standard_error": 0.056, "cells": 4}, "static_dielectric_constant": {"mean": 15.225, "standard_error": 1.496, "cells": 4}, "tauc_gap_ev": {"mean": 1.213, "standard_error": 0.022, "cells": 4}, "mean_coordination": {"mean": 2.135, "standard_error": 0.024, "cells": 4}, "mean_bond_length_angstrom": {"mean": 2.51, "standard_error": 0.007, "cells": 4}, "formation_energy_ev_per_atom": {"mean": 0.044, "standard_error": 0.005, "cells": 4}, "reuss_lower_bound_on_youngs_modulus_gpa": null, "neighbours": {"Sb": {"Se": {"number": 2.929, "median_distance_angstrom": 2.631}, "Te": {"number": 0.214, "median_distance_angstrom": 2.84}}, "Se": {"Sb": {"number": 0.285, "median_distance_angstrom": 2.631}, "Se": {"number": 1.181, "median_distance_angstrom": 2.36}, "Te": {"number": 0.538, "median_distance_angstrom": 2.574}}, "Te": {"Sb": {"number": 0.071, "median_distance_angstrom": 2.84}, "Se": {"number": 1.845, "median_distance_angstrom": 2.574}, "Te": {"number": 0.333, "median_distance_angstrom": 2.777}}}, "spectrum": {"note": "Near and below the gap it includes the defect states that so fast a quench leaves. There one cell's transition can dominate, and so coarse a mesh can exaggerate it. Points that those lowest transitions dominate are left out.", "photon_energy_ev": [0.2, 1.2, 1.7, 2.2, 2.7, 3.2, 3.7, 4.2], "epsilon_2": [0.0, 0.431, 2.627, 7.073, 10.0, 10.975, 10.758, 9.448]}, "each_cells_hse06_gap_between_levels_at_gamma_ev": [1.61, 1.069, 0.631, 1.038], "hse06_shift_of_the_spectrum_ev": 0.446, "each_cells_refractive_index": [2.916, 3.161, 3.084, 3.154], "notes_on_the_results": {"why_null": "Values of youngs_modulus_gpa and reuss_lower_bound_on_youngs_modulus_gpa that aren't known to be sound are left out.", "remarks": ["HSE06's highest filled and lowest empty levels at Γ may be a defect's.", "HSE06's shift is how much further apart it puts the six levels on each side of the gap, on average, than r²SCAN does.", "Tauc's line is fitted to the cells' mean r²SCAN spectrum of independent electrons, raised by HSE06's shift, where α is 100,000 to 400,000 cm⁻¹.", "The cells that have a spectrum have a mean density of 4.741 g/cm³.", "The index depends on the place and the shape of its cut. With a linear ramp from 0.2 eV below the cut to 0.2 eV above it, in place of the cap, it would be 3.090."]}, "run_times": ["melt and quench on a learned NEP in LAMMPS, and an anneal on PET-MAD-S 1.6, of which only 4 hot melts are used here, 6 runs (98 to 102 atoms): 810 to 1,096 s each on 4 vCPUs (AMD EPYC).", "r²SCAN+rVV10 dynamics in the DFT code, for one of a quench's four stages, 16 runs (98 to 102 atoms): 191 to 331 s each on one H100.", "r²SCAN+rVV10 relaxation, 4 runs (98 to 102 atoms): 144 to 240 s each on 8 vCPUs (AMD EPYC).", "r²SCAN optical spectrum and HSE06 levels in the DFT code, 4 runs (98 to 102 atoms): 105 to 389 s each on 16 vCPUs (AMD EPYC, Intel Xeon).", "r²SCAN+rVV10 elastic constants in the DFT code, with the ions' moves proposed by the learned potential PET-MAD-S 1.6, 4 runs (98 to 102 atoms): 380 to 549 s each on 16 vCPUs (AMD EPYC, Intel Xeon).", "r²SCAN response to a field in the DFT code, 4 runs (98 to 102 atoms): 21 to 27 s each on one H100.", "r²SCAN+rVV10 force constants in the DFT code, along moves proposed by the learned potential PET-MAD-S 1.6, 4 runs (98 to 102 atoms): 130 to 354 s each on 16 vCPUs (AMD EPYC, Intel Xeon)."]}